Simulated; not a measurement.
{"formula": "PdB2O4", "space_group": "I-42d", "property": "point defect", "of": {"defect": "interstitial B"}, "method": {"name": "HSE06 supercell at one k-point, with the atoms held where r²SCAN left them after a search in PBEsol, and corrected for its size", "program": "VASP 6.6.1, with our DFT code for the band gap and the permittivities, and pydefect 0.10.1 for the correction"}, "notes": ["Charges from +3 to +1 were calculated, in a supercell of 126 atoms whose images lie 11.7 Å apart. There, at one mean-value k-point, away from Γ, VASP relaxed eight defect structures with PBEsol, and then, with r²SCAN, the best at each charge that the defect held. A relaxation stops, often at its first step in the second functional, once it is predicted to gain under 4 meV more in the first or 8 meV in the second, and that gain is counted. One that runs out of steps may have up to 50 meV left. The size correction (after Kumagai and Oba) uses a static permittivity of 6.3 to 6.5 by axis.", "Only its likeliest places were calculated, so a lower one may have been missed.", "The remaining notes are on the crystal's structure and ground state.", "In our tests on compounds of Rh, Ir, Pd, Pt or Au with oxygen or a halogen, the gap in r²SCAN was typically 30 to 50% narrower than HSE06's, which may itself be too wide."], "caution": "Some of these results are doubtful; see the notes after them.", "values": {"stable_charges": null, "transition_levels": null}, "structure": {"cell": {"a": 11.685, "c": 5.709}, "sites": [["Pd", "4a", 0, 0, 0], ["Pd", "8d", 0.4196, 0.25, 0.125], ["B", "8d", 0.9992, 0.25, 0.125], ["B", "16e", 0.1483, 0.6846, 0.4465], ["O", "8d", 0.2487, 0.25, 0.125], ["O", "8d", 0.5893, 0.25, 0.125], ["O", "16e", 0.0698, 0.6625, 0.248], ["O", "16e", 0.0736, 0.1872, 0.2913]], "relaxed_in": "r²SCAN", "starting_structure": "a measured one from the Crystallography Open Database"}, "ground_state": {"method": "r²SCAN", "program": "our DFT code", "energy_above_hull_meV_per_atom": 0, "magnetic_order": "none"}, "notes_on_the_results": {"notes": ["VASP then ran HSE06 on four of the defect's structures and on the perfect cell, with the atoms held. Those are the states that were stable in r²SCAN or might become so, and the hybrid hasn't tested any other charge. The valence-band top is the perfect cell's highest level, moved by r²SCAN's step from its k-point to the true top, and the gap of 2.9 eV is HSE06's by our DFT code.", "Its levels in HSE06 aren't settled, since not every run finished soundly.", "Counting from the valence-band top, the study from r²SCAN's energies, in the same gap, has (+2/+1) at 1.07 eV; (+1/0) at 2.15 eV. That study's energy at a charge of 0 isn't plain r²SCAN's, whose self-interaction tends to spread a carrier. The trapped electron's energy is taken from its orbital, as calculated in the same structure without that carrier. Not all of that study's levels are settled.", "These further numbers aren't settled. By HSE06's own states, at +2, +1 and 0, (+2/+1) lies 0.71 eV above the valence-band top, and (+1/0) lies 0.52 eV below the conduction-band bottom."], "on_the_method": {"known_error": "This sort of defect wasn't checked systematically, but donors' levels deeper than 0.1 eV were 0.3 eV from measured ones on average, and anion vacancies' 0.5 eV."}}, "run_times": {"this_property": ["Our DFT code, r²SCAN single point (42 atoms, 24 k-points): 22 s on 4 vCPUs (Intel Xeon).", "Our DFT code, HSE06 single point with band energies (42 atoms, 45 k-points, bands at 2 k-points): 4.4 min on 16 vCPUs (Intel Xeon).", "Our DFT code, r²SCAN single point with band energies (42 atoms, 45 k-points, bands at 4 k-points): 27 s on 4 vCPUs (Intel Xeon).", "Our DFT code, r²SCAN DFPT Γ-point phonons, permittivity and Born charges with their ground state (42 atoms, 81 k-points, further k-points of its own for the field's response): 5.7 min on 16 vCPUs (AMD EPYC).", "pydefect, finite-size charge corrections, 18 runs: 2 to 3 s each on 4 vCPUs, summing to 44 s.", "Its runs, timed or not, include those on the perfect crystal, and the semilocal search for the defect's structures."]}}